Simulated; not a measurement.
{"material": "amorphous SiO₂/largely crystalline HfO₂ with an oxide layer of 75% Sm and 25% Ga", "family": "dipole layers between amorphous silica and largely crystalline hafnia", "design": {"dopant": "Sm", "codopant": "Ga", "share": 25}, "added_cations_1e14_per_cm2": {"Ga": 1.81, "Sm": 5.44}, "method": "Learned potentials made this structure. NEP89 quenched the two films, and PET-MAD relaxed them, and then, with every mass set to 25 u, melted the middle of the stack at 5000 K, held it at 3200 K for 4.5 ps, cooled it to 1400 K in 9 ps and then to 100 K, and relaxed it. r²SCAN in our DFT code at 500 eV (PAW, Γ point, dipole correction) then relaxed it for up to 12 steps, towards 0.12 eV/Å. Atoms tagged 0 stayed where the potentials put them, and those tagged 2 moved as one body. The undoped stacks' and crystalline oxides' values were calculated beforehand in our DFT code, with the same PAW files. A threshold shift is the vacuum step of a blank, which is the same stack with a layer of HfO₂, less this stack's. The learned potential is poor for open 4f shells, so it melted Y in place of Sm, and only the DFT relaxation tells the two apart. There Sm is trivalent, with its 4f electrons held in the core, so their levels are left out of the gap.", "check_against_measurements": "This method missed its check: for six elements, differences between mean shifts were 0.32 V off, where 0.25 was allowed and predicting no change gives 0.44. That supports a large change's direction, and not its size. The other quantities are unchecked. No measured shift was compared for Ga. No measured shift was compared for Sm.", "limits": "There is no silicon channel, gate metal or fixed charge, and the layer was put at the interface by hand. The potentials have no explicit long-range electrostatics. PET-MAD's energies favour large dipoles more than r²SCAN's do, so it probably exaggerates differences between layers. The slab's free faces can set its gap. The melt's height is fixed by an assumed volume for each oxide, which the added thickness mostly repeats.", "note": "This is one small glass. Its step scatters from glass to glass by 0.6 to 1.2 V, depending on the layer, so only the mean of many is a prediction. A state's shares are as our DFT code divides it among the atoms, and another division would give other shares.", "caution": "Some of these results are doubtful; see the notes after them.", "zero_of_the_shifts": "The blank only adds HfO₂ to HfO₂, which should shift nothing, yet its vacuum step lies 0.26 ± 0.05 V from that of the stack with no layer, for an unknown cause. So the zero of these shifts is unsure by about that much, and those from the blank were mostly more negative than the measured ones.", "threshold_shift_of_all_cells_V": {"mean": -0.354, "standard_error": 0.072, "cells": 126, "mean_from_the_stack_with_no_layer": -0.102}, "r2SCAN": {"vacuum_step_hafnia_less_silica_eV": -1.483, "slab_gap_eV": 3.941, "highest_filled_state_shares": {"O": 0.95, "Si": 0.04, "Hf": 0.0, "Sm": 0.01, "Ga": 0.0}, "lowest_empty_state_shares": {"O": 0.41, "Si": 0.0, "Hf": 0.57, "Sm": 0.01, "Ga": 0.0}, "threshold_shift_V": -0.52, "largest_force_left_eV_per_angstrom": 0.263, "dopants": {"Ga": {"effective_coordination_number": 3.87, "oxygen_bond_angstrom": 1.85, "share_of_its_oxygens_on_Si": 0.62, "share_of_its_oxygens_on_Hf": 0.38}, "Sm": {"effective_coordination_number": 5.55, "oxygen_bond_angstrom": 2.347, "share_of_its_oxygens_on_Si": 0.62, "share_of_its_oxygens_on_Hf": 0.52}}, "Si_O_Si_bridges": 38, "oxygens_on_one_Si": 20, "O_O_bonds": 0}, "structure_from_the_learned_potentials": {"cell_angstrom": [10.5, 10.5, 30.0], "elements": "O O Si O Si Si Si O O O O Si O O O O O O O Si O Si O Si O Si Si O O Si O Si O O O O O Si O O Si O Si Si O O Si O O O O Si Si O O O Si O Si O O O O O O O O Si O Si Si O Hf O O Hf O Hf O O Hf O Hf O O O O O Hf Hf O O Hf O O O O Hf O O Hf O O O O O O O Hf Hf O O O O Hf O Hf O Hf Hf O O Hf Hf Hf O O Hf O O Hf O Hf O O O O Hf O Hf O O O O O O O O Sm O Ga O O O O O Sm O Sm O Sm Sm Ga Sm", "tags": "01110001101101101001010101101101101111000100010111111011000110001001110122111111122221211221121121211211112212212122222112221121222221112211212111111111111111111111", "positions_angstrom": [[1.367, 3.552, 9.356], [0.587, 5.536, 14.3], [6.755, 5.067, 9.898], [6.941, 3.652, 15.731], [2.68, 0.043, 7.561], [1.785, 3.06, 7.86], [7.221, 2.867, 6.245], [7.013, 6.634, 19.967], [8.877, 8.515, 10.977], [1.906, 1.447, 7.793], [7.6, 0.279, 11.743], [5.313, 7.399, 11.591], [5.672, 4.278, 8.948], [5.233, 8.401, 15.942], [6.318, 8.642, 11.504], [3.459, 10.0, 8.907], [3.304, 4.154, 13.528], [0.466, 3.497, 6.935], [2.461, 7.602, 8.887], [2.322, 2.866, 13.342], [6.526, 1.433, 5.844], [6.196, 7.796, 17.123], [8.234, 2.994, 7.597], [7.562, 9.44, 10.867], [9.153, 5.465, 6.867], [8.421, 7.746, 15.181], [8.929, 0.95, 12.374], [6.089, 9.77, 7.078], [8.616, 1.321, 13.95], [4.174, 0.968, 14.437], [8.081, 5.749, 9.186], [10.415, 9.07, 11.19], [1.443, 3.021, 11.996], [5.876, 3.805, 6.458], [10.182, 10.48, 12.001], [10.12, 4.624, 10.904], [5.87, 6.113, 10.81], [1.21, 4.184, 10.838], [10.291, 7.312, 8.18], [7.688, 7.738, 7.656], [4.943, 3.433, 7.769], [1.385, 2.704, 14.726], [8.811, 6.591, 7.988], [9.366, 3.856, 6.715], [3.839, 0.305, 6.414], [3.882, 8.002, 11.014], [5.399, 0.698, 6.81], [2.123, 5.428, 11.176], [8.91, 4.22, 13.178], [8.408, 6.225, 14.591], [5.061, 7.203, 13.208], [9.533, 5.098, 14.35], [8.912, 3.832, 11.602], [5.242, 8.067, 8.868], [7.43, 4.098, 11.006], [3.268, 0.073, 15.436], [3.756, 8.474, 9.439], [8.5, 3.417, 5.326], [6.584, 8.789, 8.245], [3.242, 1.496, 13.224], [7.572, 8.645, 14.184], [1.533, 9.385, 7.265], [3.312, 3.668, 7.558], [7.314, 9.8, 9.294], [9.557, 4.165, 15.75], [0.505, 9.265, 9.658], [5.182, 1.82, 8.001], [2.06, 9.458, 15.191], [9.205, 2.272, 11.514], [8.219, 3.876, 16.738], [1.046, 8.33, 8.444], [0.792, 8.065, 12.041], [8.539, 9.672, 23.14], [5.041, 0.607, 24.667], [0.853, 10.216, 14.516], [1.729, 0.245, 18.994], [0.172, 0.769, 17.816], [1.627, 5.552, 19.462], [9.2, 9.04, 18.681], [6.961, 0.284, 19.642], [10.388, 3.007, 20.435], [10.286, 5.54, 22.858], [1.534, 4.42, 23.144], [3.289, 0.284, 22.856], [3.287, 5.531, 22.849], [5.465, 6.362, 17.304], [10.289, 0.289, 22.848], [8.46, 2.302, 17.074], [0.006, 7.931, 17.472], [6.789, 7.007, 24.24], [1.537, 0.606, 24.668], [1.265, 6.3, 17.437], [5.0, 0.313, 18.844], [1.534, 3.048, 24.618], [4.982, 1.545, 20.549], [0.335, 4.029, 18.781], [5.034, 3.049, 24.622], [6.904, 2.342, 20.56], [3.286, 3.005, 22.662], [3.354, 5.275, 15.982], [8.628, 0.438, 18.277], [8.536, 5.859, 24.674], [3.445, 9.516, 18.882], [1.58, 4.216, 21.053], [1.538, 9.657, 21.026], [8.623, 4.232, 20.897], [10.287, 8.262, 22.661], [6.788, 8.26, 22.657], [6.857, 8.601, 20.383], [10.288, 7.01, 24.246], [5.038, 5.858, 24.663], [1.516, 6.962, 20.958], [10.289, 3.013, 22.66], [8.619, 9.219, 21.104], [3.289, 7.004, 24.237], [3.288, 8.257, 22.653], [10.289, 1.756, 24.242], [6.79, 0.288, 22.85], [6.789, 1.754, 24.246], [3.323, 2.83, 20.443], [8.888, 1.75, 19.96], [8.539, 0.606, 24.668], [1.538, 9.671, 23.139], [3.288, 1.754, 24.246], [10.39, 8.278, 20.562], [4.89, 4.163, 21.074], [8.537, 8.301, 24.614], [3.075, 8.275, 20.5], [5.037, 8.299, 24.611], [8.54, 3.048, 24.616], [5.037, 4.416, 23.143], [6.789, 5.535, 22.852], [8.538, 4.423, 23.146], [1.674, 8.993, 16.729], [6.496, 3.385, 19.05], [5.003, 9.147, 20.956], [1.54, 8.3, 24.612], [5.039, 9.67, 23.14], [1.447, 1.696, 20.403], [6.908, 1.435, 15.635], [1.54, 5.858, 24.67], [8.293, 0.042, 16.324], [6.783, 3.009, 22.665], [1.162, 8.628, 19.011], [3.448, 6.764, 19.217], [9.934, 8.083, 15.579], [8.174, 5.042, 17.804], [7.728, 7.647, 16.673], [5.258, 5.192, 19.183], [9.967, 6.611, 19.409], [8.464, 5.512, 19.542], [3.285, 1.506, 18.669], [5.545, 0.083, 14.148], [6.045, 8.753, 18.431], [3.176, 4.224, 18.98], [5.877, 0.922, 17.184], [1.407, 4.415, 16.201], [4.934, 2.283, 15.043], [2.073, 6.683, 12.884], [2.694, 8.074, 14.626], [3.318, 7.285, 16.825], [10.243, 1.156, 15.45], [5.759, 8.721, 14.18], [4.957, 4.493, 14.836]]}, "structure_after_r2SCAN": {"cell_angstrom": [10.5, 10.5, 30.0], "elements": "O O Si O Si Si Si O O O O Si O O O O O O O Si O Si O Si O Si Si O O Si O Si O O O O O Si O O Si O Si Si O O Si O O O O Si Si O O O Si O Si O O O O O O O O Si O Si Si O Hf O O Hf O Hf O O Hf O Hf O O O O O Hf Hf O O Hf O O O O Hf O O Hf O O O O O O O Hf Hf O O O O Hf O Hf O Hf Hf O O Hf Hf Hf O O Hf O O Hf O Hf O O O O Hf O Hf O O O O O O O O Sm O Ga O O O O O Sm O Sm O Sm Sm Ga Sm", "tags": "01110001101101101001010101101101101111000100010111111011000110001001110122111111122221211221121121211211112212212122222112221121222221112211212111111111111111111111", "positions_angstrom": [[1.367, 3.552, 9.356], [0.895, 5.609, 14.14], [6.777, 5.06, 9.887], [7.211, 3.943, 15.576], [2.68, 0.043, 7.561], [1.785, 3.06, 7.86], [7.221, 2.867, 6.245], [7.354, 6.807, 19.734], [8.894, 8.551, 10.987], [1.906, 1.447, 7.793], [7.672, 0.406, 11.596], [5.398, 7.418, 11.544], [5.672, 4.278, 8.948], [5.71, 8.7, 15.657], [6.358, 8.714, 11.542], [3.459, 10.0, 8.907], [3.371, 4.378, 13.477], [0.466, 3.497, 6.935], [2.461, 7.602, 8.887], [2.48, 3.03, 13.234], [6.526, 1.433, 5.844], [6.671, 8.004, 16.769], [8.234, 2.994, 7.597], [7.609, 9.5, 10.853], [9.153, 5.465, 6.867], [8.826, 8.074, 14.788], [9.011, 1.067, 12.2], [6.089, 9.77, 7.078], [8.784, 1.438, 13.78], [4.56, 1.21, 14.08], [8.081, 5.749, 9.186], [10.442, 9.085, 11.186], [1.515, 3.179, 11.951], [5.876, 3.805, 6.458], [10.229, 10.55, 11.901], [10.196, 4.785, 10.876], [5.887, 6.156, 10.711], [1.28, 4.306, 10.776], [10.291, 7.312, 8.18], [7.688, 7.738, 7.656], [4.943, 3.433, 7.769], [1.568, 2.748, 14.602], [8.811, 6.591, 7.988], [9.366, 3.856, 6.715], [3.839, 0.305, 6.414], [3.942, 8.039, 11.028], [5.399, 0.698, 6.81], [2.25, 5.529, 10.988], [9.122, 4.271, 13.19], [8.885, 6.614, 14.085], [5.285, 7.128, 13.147], [9.822, 5.313, 14.194], [9.022, 3.957, 11.591], [5.242, 8.067, 8.868], [7.492, 4.208, 11.076], [3.717, 0.37, 15.206], [3.756, 8.474, 9.439], [8.5, 3.417, 5.326], [6.584, 8.789, 8.245], [3.516, 1.78, 12.981], [7.89, 8.962, 13.874], [1.533, 9.385, 7.265], [3.312, 3.668, 7.558], [7.314, 9.8, 9.294], [9.751, 4.735, 15.751], [0.505, 9.265, 9.658], [5.182, 1.82, 8.001], [2.564, 9.742, 14.862], [9.297, 2.401, 11.37], [8.468, 4.119, 16.592], [1.046, 8.33, 8.444], [0.803, 8.083, 12.041], [8.937, 9.805, 22.832], [5.439, 0.741, 24.359], [1.528, 10.385, 13.873], [2.1, 0.384, 18.621], [0.472, 1.024, 17.605], [2.015, 5.724, 19.188], [9.591, 9.276, 18.394], [7.273, 0.417, 19.379], [10.724, 3.156, 20.119], [10.684, 5.673, 22.55], [1.932, 4.554, 22.836], [3.687, 0.417, 22.547], [3.685, 5.665, 22.541], [5.91, 6.582, 16.887], [10.687, 0.422, 22.539], [8.805, 2.536, 16.776], [0.33, 8.191, 17.132], [7.187, 7.141, 23.932], [1.935, 0.739, 24.36], [1.584, 6.579, 17.152], [5.368, 0.477, 18.467], [1.932, 3.182, 24.31], [5.207, 1.529, 20.345], [0.676, 4.227, 18.473], [5.432, 3.183, 24.314], [7.049, 2.419, 20.3], [3.684, 3.139, 22.354], [3.731, 5.472, 15.927], [8.954, 0.678, 18.044], [8.934, 5.993, 24.366], [3.855, 9.607, 18.501], [1.944, 4.37, 20.747], [1.946, 9.808, 20.682], [9.063, 4.477, 20.65], [10.685, 8.396, 22.353], [7.186, 8.394, 22.349], [7.228, 8.774, 20.091], [10.686, 7.143, 23.938], [5.436, 5.992, 24.355], [1.887, 7.145, 20.641], [10.687, 3.146, 22.352], [9.007, 9.376, 20.802], [3.687, 7.138, 23.928], [3.686, 8.391, 22.345], [10.688, 1.89, 23.934], [7.188, 0.422, 22.542], [7.187, 1.888, 23.937], [3.67, 2.934, 20.127], [9.14, 2.0, 19.716], [8.937, 0.74, 24.36], [1.936, 9.805, 22.831], [3.686, 1.888, 23.938], [10.786, 8.483, 20.242], [5.416, 4.155, 20.73], [8.936, 8.435, 24.305], [3.496, 8.422, 20.194], [5.435, 8.433, 24.303], [8.938, 3.181, 24.307], [5.436, 4.55, 22.835], [7.187, 5.669, 22.544], [8.936, 4.557, 22.837], [1.887, 9.517, 16.383], [6.578, 3.11, 18.61], [5.376, 9.253, 20.661], [1.938, 8.433, 24.304], [5.437, 9.804, 22.831], [1.792, 1.853, 20.046], [7.292, 1.74, 15.38], [1.938, 5.992, 24.361], [8.582, 0.216, 16.141], [7.181, 3.143, 22.356], [1.545, 8.79, 18.638], [3.858, 6.864, 18.987], [10.29, 8.617, 15.208], [8.172, 5.072, 17.834], [8.213, 7.771, 16.318], [5.736, 5.207, 18.704], [10.321, 6.831, 19.096], [8.849, 5.774, 19.376], [3.649, 1.639, 18.336], [5.758, 0.216, 13.625], [6.499, 8.893, 18.116], [3.496, 4.332, 18.681], [6.18, 1.016, 16.79], [1.754, 4.464, 16.13], [5.42, 2.496, 14.611], [2.326, 6.776, 12.784], [3.164, 8.289, 14.499], [3.722, 7.604, 16.687], [10.624, 0.892, 15.14], [6.067, 8.932, 13.86], [5.282, 4.875, 14.536]]}, "notes_on_the_results": {"known_limit": "Where our DFT code holds a lanthanide's 4f shell in the core, it uses pslibrary's PAW files with an added f projector. That projector was set by agreement with VASP, so a repeat in VASP isn't wholly independent. "}, "run_times": ["melt and quench of 2 cells with the learned potential PET-MAD, 64 runs (164 atoms): 3,313 to 5,301 s each on 4 vCPUs (AMD EPYC, Intel Xeon).", "r²SCAN relaxation in our DFT code, 128 runs (164 atoms): 157 to 1,051 s each on 16 vCPUs (AMD EPYC, Intel Xeon).", "HSE06 single point in our DFT code, 4 runs (164 atoms): 526 to 1,251 s each on 16 vCPUs (AMD EPYC, Intel Xeon)."]}